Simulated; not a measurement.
{"formula": "NaLiHgBr4", "space_group": "Imma", "property": "orbital make-up of the electronic states", "method": {"name": "r²SCAN+rVV10, with Löwdin's projections of the states", "program": "our DFT code", "known_error": "In our tests on 61 crystals, our DFT code and VASP agreed within 0.05 eV on a centre and 1 point on a share nine times in ten, but another choice of orbitals often changes a share by 10 to 60% of itself, and typically moves a centre by 0.1 eV, or by 0.3 for an early metal's d and 0.7 for a metal's p."}, "notes": ["Our DFT code projects the states on free atoms' orbitals, made orthogonal by Löwdin's method, and our own script averages over energy, so counts and shares are approximate.", "A shell's centre is the mean energy of the middle 80% of its filled states, over all its element's atoms, and its marks are the means around their 10% and 90% points. Its count includes its share of the bonds, so a formally empty shell has one too.", "Energies are from the valence-band top, and states are counted down to −17 eV. A shell may have gaps between its marks, so its centre is a mean and needn't be a level. Weight in a distant band can pull a mark far out, and the centre too.", "The shares of the highest filled and the lowest empty state are means over any states that are degenerate with them. Those within 0.3 eV can differ, since a flatter band nearby can outweigh that state.", "These states are calculated without spin–orbit coupling, which would split Br 4p and Hg 5d.", "The remaining notes are on the crystal's structure and ground state.", "The gap of a halide in r²SCAN+rVV10 is typically 25 to 35% too narrow, by our tests.", "With spin–orbit coupling a gap in r²SCAN+rVV10 is usually too narrow, so it needn't be nearer the real one than the gap without."], "caution": "Some of these results are doubtful; see the notes after them.", "values": {"filled_shells": {"Hg 5d": {"electrons_per_atom": 10.0, "centre_eV": -5.46, "lower_mark_eV": -5.6, "upper_mark_eV": -4.0}, "Br 4p": {"electrons_per_atom": 5.6, "centre_eV": -1.24, "lower_mark_eV": -3.1, "upper_mark_eV": -0.3}}, "shares_within_0.3_eV_of_the_valence_band_top_percent": {"Br 4p": 95, "Hg 5d": 4, "the rest": 1}, "shares_within_0.3_eV_of_the_conduction_band_bottom_percent": {"Br 4p": 26, "the rest": 73}, "shares_of_the_highest_filled_state_percent": {"Br 4p": 95, "Hg 5d": 4, "the rest": 1}, "shares_of_the_lowest_empty_state_percent": {"Br 4p": 22, "the rest": 78}}, "structure": {"cell": {"a": 8.127, "b": 8.217, "c": 11.587}, "sites": [["Na", "4c", 0.25, 0.25, 0.25], ["Li", "4a", 0, 0, 0], ["Hg", "4e", 0, 0.25, 0.6264], ["Br", "8h", 0, 0.0056, 0.234], ["Br", "8i", 0.2301, 0.25, 1.0011]], "relaxed_in": "r²SCAN+rVV10", "starting_structure": "a calculated one from the Alexandria database"}, "ground_state": {"method": "r²SCAN+rVV10", "program": "our DFT code", "energy_above_hull_meV_per_atom": 34, "magnetic_order": "none"}, "notes_on_the_results": {"notes": ["The rest of the states lies in shells that aren't named, such as most elements' outer s, or in no orbital, as between the atoms. At the conduction-band bottom it is so large that the named shells are a poor description. Most metals' empty p shells aren't projected on, so their neighbours' counts and shares take in part of that weight."]}, "run_times": {"this_property": ["Our DFT code, r²SCAN+rVV10 single point with density of states (14 atoms, 4×4×4 k-mesh, 9×9×9 k-mesh for the density of states): 25 s on 16 vCPUs (Intel Xeon)."]}}